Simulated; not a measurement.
{"formula": "LaAgOS", "space_group": "Pcca", "property": "electric field gradients and quadrupole couplings", "method": {"name": "r²SCAN", "program": "dft", "known_error": "In our tests on 74 crystals, 83 quadrupole couplings of various elements lay typically 10% from the measured ones, and within 25% four times in five, though small ones can be far off."}, "notes": ["The gradients are for atoms at rest. Vzz is the tensor's principal value of largest size. A coupling is the size of eQVzz/h, for the isotope's tabulated quadrupole moment Q (Stone, IAEA, INDC(NDS)-0833, 2021).", "The remaining notes are on the crystal's structure and ground state.", "r²SCAN puts Cu's and Ag's filled d levels too high, so such a compound's gap is typically 0.6 to 1.1 eV too narrow, and can close."], "caution": "Some of these results are doubtful; see the notes after them.", "structure": {"cell": {"a": 5.706, "b": 9.423, "c": 5.753}, "sites": [["Ag", "4d", 0.25, 0, 0.141], ["La", "4c", 0, 0.3684, 0.25], ["O", "4e", 0.25, 0.5, 0.0009], ["S", "4c", 0, 0.7978, 0.25]], "relaxed_in": "r²SCAN", "starting_structure": "a calculated one from the Open Quantum Materials Database"}, "values": {"sites": {"Ag": {"Vzz_1e21_V_per_m2": -14.8, "asymmetry": 0.52}, "La": {"Vzz_1e21_V_per_m2": 9.25, "asymmetry": 0.18, "Vzz_axis": "along b", "isotope": "139La", "quadrupole_coupling_size_MHz": 46.1, "highest_NQR_line_MHz": 9.84}, "O": {"Vzz_1e21_V_per_m2": 0.66, "asymmetry": 0.33, "isotope": "17O", "quadrupole_coupling_size_MHz": 0.406, "highest_NQR_line_MHz": 0.119}, "S": {"Vzz_1e21_V_per_m2": -5.92, "asymmetry": 0.94, "isotope": "33S", "quadrupole_coupling_size_MHz": 9.94, "highest_NQR_line_MHz": 5.66}}}, "ground_state": {"method": "r²SCAN", "program": "dft", "energy_above_hull_meV_per_atom": 0, "magnetic_order": "none"}, "notes_on_the_results": {"notes": ["Where the asymmetry is near 1, Vzz's sign and axis say little.", "The remaining notes are on the crystal's structure and ground state.", "The crystal's relaxation began in space group P2_1 with 16 atoms in the primitive cell, and ended within 0.03 Å of the higher symmetry of space group Pcca."]}, "run_times": {"this_property": ["r²SCAN single point with electric field gradients (16 atoms, 120 k-points): 19 s on 16 vCPUs (Intel Xeon)."]}}